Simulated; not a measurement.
{"formula": "Ni2ZrSn", "space_group": "Fm-3m", "property": "relaxed structure and ground state", "method": {"name": "revPBE", "program": "dft", "in_general": "The crystal is relaxed with density functional theory in a plane-wave PAW code, using revPBE, a GGA functional, with spin. DFT starts from a learned potential's guess (PET-MAD or PET-OMat) where that lies near the starting structure, and from the starting structure too where the guess goes far. A few collinear magnetic orders are tried wherever a moment survives, and the relaxation keeps the starting symmetry unless such an order lowers it. All this is at 0 K, for perfectly ordered crystals, without zero-point energy, spin–orbit coupling, a Hubbard U or long-range dispersion forces."}, "values": {"volume_Å3_per_atom": 16.01, "density_g_per_cm3": 8.49, "formation_energy_eV_per_atom": -0.483, "band_gap_eV": 0.0, "magnetic_order": "none"}, "structure": {"cell": {"a": 6.351}, "sites": [["Ni", "8c", 0.25, 0.25, 0.25], ["Zr", "4a", 0, 0, 0], ["Sn", "4b", 0.5, 0.5, 0.5]], "relaxed_in": "revPBE", "starting_structure": "a measured one from the Crystallography Open Database", "before_relaxation": {"space_group": "Fm-3m", "cell": {"a": 6.276}, "sites": [["Ni", "8c", 0.25, 0.25, 0.25], ["Zr", "4a", 0, 0, 0], ["Sn", "4b", 0.5, 0.5, 0.5]]}}, "measured": ["Measured at an unlisted temperature: a = 6.276 Å (Journal of Magnetism and Magnetic Materials 30, 374, 1983; COD 1539558). The relaxed volume is 3.6% larger."], "notes_on_the_results": {"notes": ["Relaxed Ni₂ZrSn: space group Fm-3m, 4 atoms in the primitive cell, 16.01 Å³ per atom, 8.49 g/cm³", "Neighbours: Ni has 4 Zr at 2.75 Å, 4 Sn at 2.75 Å and 6 Ni at 3.18 Å. Zr has 8 Ni at 2.75 Å and 6 Sn at 3.18 Å. Sn has 8 Ni at 2.75 Å and 6 Zr at 3.18 Å.", "Formation energy: −0.483 eV per atom, from ferromagnetic fcc Ni (space group Fm-3m), hcp Zr (space group P6_3/mmc) and grey Sn (space group Fd-3m).", "Magnetism: no moments. No lower state came from starting with parallel spins.", "Band gap (revPBE): none, so it is a metal. The density of states at the Fermi level, averaged over about 0.1 eV, is 0.57 per eV per atom."]}, "run_times": {"this_calculation": ["revPBE single point, 4 runs (4 atoms): from 2 s (8×8×8 k-mesh, light settings) to 3 s (8×8×8 k-mesh, spin-polarised, light settings) on 4 vCPUs (AMD EPYC), summing to 11 s.", "revPBE relaxation, 2 runs (4 atoms): 4 s (9×9×9 k-mesh, 5 steps) and 5 s (15×15×15 k-mesh, 4 steps) on 4 vCPUs (AMD EPYC).", "revPBE single point with band energies (4 atoms, 9×9×9 k-mesh, bands at 132 k-points): 4 s on 4 vCPUs (AMD EPYC).", "Together these used 96 vCPU-seconds."]}}